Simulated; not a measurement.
{"conductor": "HfSi2 (C49)", "space_group": "Cmcm (63)", "shape": "a free-standing wire along [001]", "atoms_in_the_bare_cut's_repeat": "Hf14Si28", "nominal_diameter_nm_at_r²SCAN's_lattice": 1.54, "series": ["The wires of HfSi2 (C49) along [001]"], "about": "The ballistic conductance counts the channels that are open along the current, with the atoms at rest. It's the most that this perfect periodic structure could pass, with ideal contacts, and isn't a resistivity: a real line conducts far less once it's longer than a mean free path, and roughness can scatter its surface's states most.", "method": "Plane-wave PAW DFT in VASP, in r²SCAN, PBEsol, RPBE and PBEsol+SOC, at 450 eV, with the datasets Si and Hf_pv, about 11 Å of vacuum and no dipole correction. The structure is r²SCAN's, and in PBEsol and RPBE it's scaled evenly to that method's own bulk volume, without being relaxed again. PBEsol+SOC adds spin–orbit coupling to PBEsol's converged potential, without further self-consistency. The self-consistent run, which gives the work function, has a Gaussian smearing of 0.06 eV, and k-points that span 60 Å or more. In its fixed potential we took the bands and their slopes at 46 k-points in r²SCAN, on a mesh that is 3 times as fine near the Fermi level. Our own script then continued each level linearly across its cell of that mesh, found the chemical potential at 300 K, and averaged the number of open channels over the electrons' energies. The bulk's values are calculated likewise, along the same direction. The nominal diameter and cross-section are those of a cylinder that holds the conductor's atoms at the bulk's mean volume for an atom. The excess energy is at 0 K, over as much of the bulk crystal as its atoms make. 1 fΩ m² is 10⁻¹⁵ Ω m², and one quantum is 77.5 µS.", "structure_found_by": "Of the round cuts of about this diameter through the crystal, we took the one that breaks the fewest bonds for its girth and keeps near the formula, by a count of bonds and not by DFT. It keeps r²SCAN's bulk lattice along its axis, in the shortest repeat. PBEsol relaxed all its atoms, both as cut and from a shaken start with no symmetry. The shaken one ended no lower, to within 11 meV, so r²SCAN then relaxed the other. Longer repeats and other packings weren't searched, so it needn't be the lowest form, and a real wire might reconstruct or break up. r²SCAN's relaxation has 0.1 eV of smearing, and k-points that span 80 Å or more. With those it also tried a start with parallel moments and one with mixed signs. No moment of 0.1 μB stayed that lowers the cell by 3 meV, so the final runs start with no spin.", "tests": "Our sums gave free electrons' exact conductance within 1% in one, two and three dimensions, but they can miscount at a node or a small gap, usually upwards, unless the mesh there is very fine. Several metals' bulk conductances are within about 1% of those that a second code, our DFT code, gave by another method, and CoSi's and CuAl2's within 3%. A finer mesh moved most tested bulks' by at most about 1%. In six wires, of Cu, Ru, Mo, NiAl, CoSi and NbAs, a cutoff of 600 eV, 5 Å more vacuum or denser k-points in the self-consistent run moved r²SCAN's conductance by at most 1.3%, its excess energy by 0.2% and its work function by 0.09 eV (2%). Two other settings matter more. ", "lab_check": "The conductance hasn't been checked against measurements. The work functions missed our check, on 24 clean faces of ten elements, in films of 1.5 nm or more, against Derry, Kern and Worth's recommended values (as arXiv:1902.07811 quotes them). On average r²SCAN's were 0.28 eV (5.9%) off, PBEsol's 0.20 eV (4.2%) and RPBE's 0.41 eV (8.7%), mostly too low, where our mark was 5%. Their changes between faces were 38 to 43% off, against a mark of 35%, though about 89% had the right sign.", "doubts": ["Some of these results are doubtful; see the notes after them."], "results": {"r²SCAN": {"ballistic_conductance_along": {"[001]": {"in_quanta_of_2e2_over_h": 5.68, "per_area_of_the_cross_section_per_fOhm_m2": 0.235, "the_bulk's_per_fOhm_m2": 0.417, "over_the_bulk's": 0.564, "quanta_with_the_chemical_potential_shifted_by_eV": {"-0.2": 8.6, "-0.1": 6.88, "+0.1": 5.14, "+0.2": 5.07}, "conductivity_over_the_bulk's_if_all_states_had_one_lifetime": 0.307}}, "density_of_states_at_the_chemical_potential_per_eV_and_atom_of_the_conductor": 0.253, "the_bulk's_density_of_states": 0.216, "work_function_eV": 4.15, "excess_energy_eV_per_atom": 0.496, "excess_energy_per_nominal_surface_J_m2": 1.89}, "PBEsol": {"lengths_scaled_by": 0.9942, "ballistic_conductance_along": {"[001]": {"in_quanta_of_2e2_over_h": 5.78, "per_area_of_the_cross_section_per_fOhm_m2": 0.243, "the_bulk's_per_fOhm_m2": 0.422, "over_the_bulk's": 0.575, "quanta_with_the_chemical_potential_shifted_by_eV": {"-0.2": 9.26, "-0.1": 7.07, "+0.1": 5.25, "+0.2": 6.87}, "conductivity_over_the_bulk's_if_all_states_had_one_lifetime": 0.296}}, "density_of_states_at_the_chemical_potential_per_eV_and_atom_of_the_conductor": 0.327, "the_bulk's_density_of_states": 0.227, "work_function_eV": 4.18, "excess_energy_eV_per_atom": 0.534, "excess_energy_per_nominal_surface_J_m2": 2.06}, "RPBE": {"lengths_scaled_by": 1.0101, "ballistic_conductance_along": {"[001]": {"in_quanta_of_2e2_over_h": 5.44, "per_area_of_the_cross_section_per_fOhm_m2": 0.221, "the_bulk's_per_fOhm_m2": 0.429, "over_the_bulk's": 0.516, "quanta_with_the_chemical_potential_shifted_by_eV": {"-0.2": 9.06, "-0.1": 7.47, "+0.1": 5.11, "+0.2": 6.39}, "conductivity_over_the_bulk's_if_all_states_had_one_lifetime": 0.276}}, "density_of_states_at_the_chemical_potential_per_eV_and_atom_of_the_conductor": 0.305, "the_bulk's_density_of_states": 0.244, "work_function_eV": 4.01, "excess_energy_eV_per_atom": 0.43, "excess_energy_per_nominal_surface_J_m2": 1.61}, "PBEsol+SOC": {"lengths_scaled_by": 0.9942, "ballistic_conductance_along": {"[001]": {"in_quanta_of_2e2_over_h": 5.58, "per_area_of_the_cross_section_per_fOhm_m2": 0.234, "the_bulk's_per_fOhm_m2": 0.416, "over_the_bulk's": 0.563, "quanta_with_the_chemical_potential_shifted_by_eV": {"-0.2": 8.84, "-0.1": 6.57, "+0.1": 5.59, "+0.2": 6.51}, "conductivity_over_the_bulk's_if_all_states_had_one_lifetime": 0.28}}, "density_of_states_at_the_chemical_potential_per_eV_and_atom_of_the_conductor": 0.318, "the_bulk's_density_of_states": 0.231}}, "agreement_on_the_conductance_per_area": {"[001]": {"range_across_methods_as_percent_of_their_mean": 9, "it_is": "below the bulk's in every method"}}, "inside_the_wire": {"about": "In r²SCAN. The shares of the conductance along [001] weigh each state by its projections on the atoms' spheres, which favour d orbitals.", "a_bond_joins_atoms_of_the_ideal_cut_within_A": 3.23, "percent_of_the_bulk's_bonds_lost": 15, "mean_change_in_a_bond's_length_percent": 0.0, "widest_distance_across_between_nuclei_A": 14.5, "percent_of_atoms_that_lost_a_bond": 55, "percent_of_the_conductance_on_those": 64}, "structure_in_r²SCAN": {"repeat_A": [[3.6376, 0.0, 0.0]], "currents'_directions": {"[001]": [1.0, 0.0, 0.0]}, "atoms_A": [["Hf", 2.728, 6.45, 10.191], ["Si", 0.909, 6.45, 12.303], ["Si", 2.728, 4.658, 12.344], ["Si", 0.909, 4.604, 9.382], ["Si", 2.728, 8.242, 12.344], ["Si", 0.909, 8.296, 9.382], ["Hf", 2.728, 2.805, 10.192], ["Si", 2.728, 4.571, 7.795], ["Si", 0.909, 2.888, 12.314], ["Hf", 0.909, 4.665, 14.448], ["Si", 2.728, 8.329, 7.795], ["Hf", 0.909, 8.234, 14.448], ["Hf", 0.909, 6.45, 7.183], ["Hf", 2.728, 10.095, 10.193], ["Si", 2.728, 6.45, 15.485], ["Si", 0.909, 10.012, 12.314], ["Hf", 0.909, 2.678, 7.287], ["Si", 2.728, 2.8, 15.352], ["Si", 2.728, 1.018, 12.357], ["Si", 0.909, 0.91, 9.468], ["Hf", 0.909, 10.222, 7.287], ["Si", 0.909, 6.45, 17.848], ["Si", 2.728, 10.101, 15.352], ["Si", 2.728, 11.882, 12.357], ["Si", 0.909, 11.99, 9.468], ["Si", 2.728, 6.45, 4.996], ["Si", 2.728, 0.646, 7.994], ["Hf", 0.909, 1.16, 14.361], ["Si", 0.909, 4.685, 4.862], ["Si", 0.909, 8.215, 4.862], ["Si", 0.909, 2.658, 16.83], ["Hf", 2.728, 4.639, 17.386], ["Si", 2.728, 12.254, 7.994], ["Hf", 0.909, 11.74, 14.361], ["Hf", 2.728, 8.261, 17.385], ["Si", 0.909, 10.242, 16.83], ["Si", 2.728, 3.273, 5.345], ["Hf", 2.728, -0.701, 10.434], ["Si", 0.909, -0.726, 12.452], ["Si", 2.728, 9.627, 5.345], ["Hf", 2.728, 13.6, 10.434], ["Si", 0.909, 13.626, 12.452]]}, "notes_on_the_results": {"doubts": ["An atom moved by 1.0 Å from the ideal cut, so this has partly rebuilt itself, and may no longer have the named faces or the crystal's packing."]}, "run_times": ["r²SCAN relaxation of a bulk crystal, in VASP, 2 runs (6 atoms): 126 to 372 s each on 16 vCPUs (AMD EPYC, Intel Xeon).", "r²SCAN bands of a bulk crystal, in VASP (6 atoms): 3,902 s on 32 vCPUs (Intel Xeon).", "PBEsol relaxation of a bulk crystal, in VASP, 2 runs (6 atoms): 68 to 197 s each on 16 vCPUs (Intel Xeon).", "PBEsol bands of a bulk crystal, in VASP (6 atoms): 1,772 s on 32 vCPUs (Intel Xeon).", "RPBE relaxation of a bulk crystal, in VASP, 2 runs (6 atoms): 61 to 312 s each on 16 vCPUs (AMD EPYC).", "RPBE bands of a bulk crystal, in VASP (6 atoms): 1,816 s on 32 vCPUs (AMD EPYC).", "PBEsol bands with spin–orbit coupling of a bulk crystal, in VASP (6 atoms): 18,335 s on 32 vCPUs (AMD EPYC).", "PBEsol relaxation of a wire, in VASP, 2 runs (42 atoms): 2,410 to 2,451 s each on 32 vCPUs (AMD EPYC, Intel Xeon).", "r²SCAN relaxation of a wire, in VASP (42 atoms): 10,228 s on 32 vCPUs (Intel Xeon).", "r²SCAN single point of a wire, in VASP, 2 runs (42 atoms): 1,662 to 2,314 s each on 32 vCPUs (AMD EPYC, Intel Xeon).", "r²SCAN bands of a wire, in VASP (42 atoms): 3,543 s on 32 vCPUs (AMD EPYC).", "r²SCAN single point of a bulk crystal, in VASP (6 atoms): 480 s on 16 vCPUs (AMD EPYC).", "PBEsol bands of a wire, in VASP (42 atoms): 3,091 s on 32 vCPUs (AMD EPYC).", "PBEsol single point of a bulk crystal, in VASP (6 atoms): 273 s on 16 vCPUs (AMD EPYC).", "RPBE bands of a wire, in VASP (42 atoms): 1,868 s on 32 vCPUs (AMD EPYC).", "RPBE single point of a bulk crystal, in VASP (6 atoms): 220 s on 16 vCPUs (Intel Xeon).", "PBEsol bands with spin–orbit coupling of a wire, in VASP (42 atoms): 10,007 s on 32 vCPUs (Intel Xeon)."]}